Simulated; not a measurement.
{"formula": "NbVO4", "space_group": "C2/c", "property": "orbital make-up of the electronic states", "method": {"name": "r²SCAN+U (U = 1 eV on V), with Löwdin's projections of the states", "program": "our DFT code", "known_error": "In our tests on eleven compounds of Cr to Ni, VASP's U, which acts on other orbitals than our DFT code's, gave the d states 1 to 9 points more of the valence edge, in one made the lowest empty state another band's, and moved the d states' centre up by up to 0.4 eV and the anion's p down by up to 0.6 in the five where those were compared, while another choice of orbitals often changes a share by 10 to 60% of itself."}, "notes": ["Our DFT code projects the states on free atoms' orbitals, made orthogonal by Löwdin's method, and our own script averages over energy, so counts and shares are approximate.", "A shell's centre is the mean energy of the middle 80% of its filled states, over all its element's atoms, and its marks are the means around their 10% and 90% points. Its count includes its share of the bonds, so a formally empty shell has one too.", "What a shell has below the lowest energy that is counted, as in the 2s bands of N, O and F, is left out, so its count can be short.", "Energies are from the valence-band top, and states are counted down to −12 eV. A shell may have gaps between its marks, so its centre is a mean and needn't be a level. Weight in a distant band can pull a mark far out, and the centre too.", "The U lowers the filled states of the shell that it acts on and raises the empty ones, so these figures depend on its size.", "The shares of the highest filled and the lowest empty state are means over any states that are degenerate with them. Those within 0.3 eV can differ, since a flatter band nearby can outweigh that state.", "The rest of the states lies in shells that aren't named, such as most elements' outer s, or in no orbital, as between the atoms. Most metals' empty p shells aren't projected on, so their neighbours' counts and shares take in part of that weight.", "The remaining notes are on the crystal's structure and ground state.", "In our tests on oxides, the gap in r²SCAN with a U missed measured ones by 0.5 eV on average, and was about as often too wide as too narrow.", "r²SCAN+U can choose the wrong magnetic order, or give one to a crystal that really has none."], "caution": "The crystal's structure or ground state is in some doubt; see the notes after the results.", "structure": {"cell": {"a": 6.596, "b": 10.305, "c": 4.872, "beta": 132.5}, "sites": [["Nb", "4e", 0, 0.1314, 0.25], ["V", "4e", 0, 0.5975, 0.25], ["O", "8f", 0.199, 0.2905, 0.6786], ["O", "8f", 0.2384, 0.0357, 0.7364]], "relaxed_in": "r²SCAN+U (U = 1 eV on V)", "starting_structure": "a calculated one from the Materials Project"}, "values": {"filled_shells": {"Nb 4d": {"electrons_per_atom": 2.5, "centre_eV": -5.87, "lower_mark_eV": -7.4, "upper_mark_eV": -3.1}, "V 3d": {"electrons_per_atom": 3.1, "centre_eV": -2.61, "lower_mark_eV": -6.5, "upper_mark_eV": -0.2}, "O 2p": {"electrons_per_atom": 4.9, "centre_eV": -4.65, "lower_mark_eV": -7.0, "upper_mark_eV": -2.6}}, "shares_within_0.3_eV_of_the_valence_band_top_percent": {"V 3d": 69, "O 2p": 23, "Nb 4d": 5, "the rest": 2}, "shares_within_0.3_eV_of_the_conduction_band_bottom_percent": {"Nb 4d": 72, "V 3d": 15, "O 2p": 9, "the rest": 4}, "shares_of_the_highest_filled_state_percent": {"V 3d": 67, "O 2p": 26, "Nb 4d": 5, "the rest": 2}, "shares_of_the_lowest_empty_state_percent": {"Nb 4d": 83, "V 3d": 8, "O 2p": 8, "the rest": 2}}, "ground_state": {"method": "r²SCAN+U", "program": "our DFT code", "energy_above_hull_meV_per_atom": 78, "magnetic_order": "antiferromagnetic"}, "notes_on_the_results": {"notes": ["The remaining notes are on the crystal's structure and ground state.", "The crystal lies 78 meV per atom above another structure of this formula, one from OQMD in space group C2/m.", "The electrons with a U may settle in several states, and this is the lowest that a search found in this cell."]}, "run_times": {"this_property": ["Our DFT code, r²SCAN+U single point with density of states (24 atoms, 90 k-points, 910-point k-mesh for the density of states, spin-polarised): 3.1 min on 16 vCPUs (AMD EPYC)."]}}